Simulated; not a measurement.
{"formula": "CdS", "space_group": "R3m", "property": "band gap under pressure", "method": {"name": "r²SCAN+rVV10, from cells of slightly less and more volume with the shape and atoms relaxed, at 0 K", "program": "dft", "known_error": "In our tests of r²SCAN on nine mostly stiff crystals without moments, the gap's dE/d ln V was on average 1.0 eV from the measured one and its dE/dP 7 meV per GPa, though a soft crystal's error per GPa can be many times that."}, "notes": ["The remaining notes are on the crystal's structure and ground state.", "The gap in r²SCAN+rVV10 is typically 20 to 30% too narrow, by our tests."], "values": {"gap_slope_with_pressure_meV_per_GPa": 37.2, "gap_slope_with_log_volume_eV": -2.34, "least_direct_gap_slope_with_log_volume_eV": -2.34, "hydrostatic_bulk_modulus_GPa": 63.0}, "measured": ["Measured on CdS (greenockite, P63mc): bulk modulus 62.7 GPa (single crystal, 298 K, adiabatic).", "Measured on CdS (P63mc): bulk modulus 62 GPa.", "Measured on CdS (greenockite, P63mc): bulk modulus 60.7 GPa (single crystal, 298 K, adiabatic, constant electric field).", "Measured on CdS (P63mc): pressure slope of the gap 45 meV/GPa (direct).", "Measured on CdS (wurtzite, P63mc): pressure slope of the gap 45 meV/GPa (direct gap)."], "structure": {"cell": {"a": 4.142, "c": 50.553}, "sites": [["Cd", "3a", 0, 0, 0], ["Cd", "3a", 0, 0, 0.1333], ["Cd", "3a", 0, 0, 0.2666], ["Cd", "3a", 0, 0, 0.4], ["Cd", "3a", 0, 0, 0.5333], ["S", "3a", 0, 0, 0.0502], ["S", "3a", 0, 0, 0.1835], ["S", "3a", 0, 0, 0.3168], ["S", "3a", 0, 0, 0.4502], ["S", "3a", 0, 0, 0.5835]], "relaxed_in": "r²SCAN+rVV10", "starting_structure": "a calculated one from the Alexandria database"}, "ground_state": {"method": "r²SCAN+rVV10", "program": "dft", "energy_above_hull_meV_per_atom": 0, "band_gap_eV": 1.59, "magnetic_order": "none"}, "notes_on_the_results": {"notes": ["With 2% less and more volume (steps of 0.02 in ln V), and the shape and atoms relaxed, the pressure changes by +1.32 and −1.20 GPa, which is a bulk modulus of 63.0 GPa. Each 1% of volume changes a by 0.34% and c by 0.32%.", "The r²SCAN+rVV10 gap changes by +47 meV when squeezed and by −47 meV when stretched, so dE/d ln V is −2.34 eV and dE/dP is 37.2 meV per GPa.", "The gap stays direct, so the least direct gap has nearly the same slope."]}, "run_times": {"this_property": ["r²SCAN+rVV10 relaxation in a fixed cell, 5 runs (10 atoms, 196 k-points): from 8 s (1 step) to 14 s (4 steps) on 16 vCPUs (AMD EPYC), summing to 53 s.", "r²SCAN+rVV10 single point with band energies, 3 runs (10 atoms, 49 k-points, bands at 25 k-points): 14 to 15 s each on 4 vCPUs (AMD EPYC), summing to 44 s.", "Together these used 17 vCPU-minutes."]}}